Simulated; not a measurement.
{"formula": "K4ZnPu3O12", "space_group": "Im-3m", "property": "relaxed structure and formation energy", "method": {"name": "r²SCAN+U (U = 1 eV on Pu)", "program": "dft", "known_error": "On 18 oxides and halides of Np and Pu in our tests, each left out of the fit of its elements' energies, it missed measured formation enthalpies by 0.04 eV per atom on average, but, partly against estimated enthalpies, it put some halides 0.05 to 0.27 too low."}, "notes": ["A learned potential took the relaxation's first steps, and DFT finished it. No distortion of lower symmetry was looked for, except any that an order of spins or orbitals brings, so the crystal may be unstable against one.", "The values with spin–orbit coupling rest on a further run, with no atom moved and the spins started along c. All the others leave it out.", "The hull is built from a list of measured and predicted phases of these elements, in the same method. Most of those were relaxed by a learned potential and then loosely by DFT, which in a few left the potential's cell as it was.", "The energies of the metals with a U, and of O₂, F₂ and Cl₂, each have a shift that is fitted to measured formation enthalpies.", "The density takes Pu's mass number as 244.", "A label such as O1 counts that element's sites, in the structure's order.", "The formation energy is relative to bcc K, hcp Zn, Pu's fitted energy and O₂'s fitted energy.", "Our list of phases has no other structure of this formula, so none was compared.", "The moments on plutonium are the spins alone, without the orbital moment, which opposes the spin and is usually as large or larger. The real moments on plutonium, and their order, may be quite different, or they may vanish.", "Plutonium has no stable isotope, so this crystal is radioactive.", "The formation energy isn't corrected for spin–orbit coupling.", "In our tests on NpO₂ and PuO₂, the gap in r²SCAN+U was 0.9 to 1.4 eV too narrow (against the measured gaps in McCleskey et al., J. Appl. Phys. 113, 013515, 2013).", "With spin–orbit coupling a gap in r²SCAN+U is usually too narrow, so it needn't be nearer the real one than the gap without.", "r²SCAN+U can choose the wrong magnetic order, or give one to a crystal that really has none."], "caution": "Some of these results are doubtful; see the notes after them.", "values": {"formation_energy_eV_per_atom": -2.388, "energy_above_hull_meV_per_atom": 71, "band_gap_eV": 1.19, "density_g_per_cm3": 6.49, "volume_Å3_per_atom": 14.66, "magnetic_order": "antiferromagnetic", "kind_of_order_is_decided_in_this_method": true, "net_moment_μB_per_formula_unit": 0.0, "band_gap_with_spin_orbit_eV": 1.08, "dimensions_of_bonding": 3, "is_polar": false, "nearest_neighbours_Å": {"Pu–O": 1.96, "Zn–O": 2.22, "K–O": 2.96}, "neighbours": {"K": "12 O at 2.96 Å [KO₁₂ cuboctahedron]", "Zn": "6 O at 2.22 Å [ZnO₆ octahedron]", "Pu": "6 O (2 at 1.96 and 4 at 2.09 Å) [PuO₆ octahedron]", "O1": "2 Pu at 2.09 Å (180° apart) and 4 K at 2.96 Å", "O2": "1 Pu at 1.96 Å, 1 Zn at 2.22 Å and 4 K at 2.96 Å"}, "shortest_distances_of_other_pairs_Å": {"K–Zn": 3.62, "K–Pu": 3.62}, "lowest_mixture_of_other_formulas": [{"formula": "K2Pu2O7", "space_group": "P-1", "share_of_atoms": 0.55, "formation_energy_eV_per_atom": -2.598, "structure_is_by_analogy": true}, {"formula": "K2PuO4", "space_group": "I4/mmm", "share_of_atoms": 0.35, "formation_energy_eV_per_atom": -2.456, "structure_is_from": "the Materials Project"}, {"formula": "ZnO", "space_group": "P6_3mc", "share_of_atoms": 0.1, "formation_energy_eV_per_atom": -1.71, "structure_is_from": "the Materials Project"}], "energy_above_that_mixture_meV_per_atom": 71}, "structure": {"cell": {"a": 8.37}, "sites": [["K", "8c", 0.25, 0.25, 0.25], ["Zn", "2a", 0, 0, 0], ["Pu", "6b", 0, 0.5, 0.5], ["O", "12d", 0.25, 0, 0.5], ["O", "12e", 0.2658, 0, 0]], "relaxed_in": "r²SCAN+U (U = 1 eV on Pu)", "before_relaxation": {"source": "a calculated one from the Alexandria database", "space_group": "Im-3m", "cell": {"a": 8.447}, "sites": [["K", "8c", 0.25, 0.25, 0.25], ["Zn", "2a", 0, 0, 0], ["Pu", "6b", 0, 0.5, 0.5], ["O", "12d", 0.25, 0, 0.5], ["O", "12e", 0.2661, 0, 0]]}}, "notes_on_the_results": {"notes": ["Through its 6 O, Zn shares corners with 6 Pu. Through its 6 O, Pu shares corners with 2 Zn and 4 Pu (Pu–O–Pu 180°). That count leaves out K.", "An order of the f orbitals strains the crystal by up to 0.3% and shifts atoms by up to 0.06 Å, which is averaged out in the structure that is given. Before that averaging, 2/3 of Pu has 6 O (2 at 1.95, 2 at 2.09 and 2 at 2.11 Å) and 1/3 has 6 O (2 at 1.98 and 4 at 2.09 Å).", "Occupations of the f shells' natural orbitals, out of 1 for each spin, with U = 1 eV on Pu: Pu, majority 0.99, 0.97, 0.55, 0.36, 0.32, 0.25, 0.23 and minority 0.31, 0.24 × 2, 0.16, 0.15, 0.08, 0.00. These 5f orbitals are found without spin–orbit coupling, which would mix them, so the real states are combinations of them.", "The electrons with a U may settle in several states, and this is the lowest that a search found in this cell. The orbitals with a U have less symmetry than the starting structure, and the atoms were free to follow.", "Whether the band gap is direct is left open, since the calculated cell, of 40 atoms, is nearly 8 copies of a smaller one, whose bands it folds together.", "Its band edges weren't searched for again with spin–orbit coupling, so its gap with that may be too wide."]}, "run_times": {"relaxation_and_ground_state": ["The learned potential PET-OMat, first guess at the structure, which DFT may not use (20 atoms): 9 s on 4 vCPUs (Intel Xeon).", "r²SCAN+U single point, 6 runs (20 atoms): from 16 s to 2.6 min (both of those: 32 k-points, spin-polarised) on 4 vCPUs, summing to 6.4 min.", "r²SCAN+U single point, 13 runs (spin-polarised): from 13 s (20 atoms, 4×4×4 k-mesh, light settings) to 73 s (40 atoms, 3×3×3 k-mesh, light settings) on 16 vCPUs, summing to 7.8 min.", "r²SCAN+U search for the lowest filling of the orbitals, 4 runs (spin-polarised, light settings): from 2.0 min (40 atoms, 4 k-points) to 8.8 min (20 atoms, 2×2×2 k-mesh) on 4 vCPUs (Intel Xeon), summing to 18 min.", "r²SCAN+U relaxation, 7 runs (spin-polarised): from 37 s (20 atoms, 160 k-points, 2 steps) to 12 min (40 atoms, 80 k-points, 12 steps) on 16 vCPUs, summing to 36 min.", "r²SCAN+U single point with band energies, 3 runs (40 atoms, spin-polarised): from 77 s (16 k-points, bands at 12 k-points) to 4.2 min (80 k-points, bands at 59 k-points) on 16 vCPUs, summing to 7.4 min.", "r²SCAN+U+SOC single point with band energies (40 atoms, 16 k-points, bands at 12 k-points): 9.9 min on 16 vCPUs (AMD EPYC).", "Together these used 18 vCPU-hours."]}}